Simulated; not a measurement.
{"formula": "Ca2NiRhO6", "space_group": "P2_1/c", "property": "electric field gradients and quadrupole couplings", "method": {"name": "r²SCAN+U (U = 2.4 eV on Ni)", "program": "our DFT code", "known_error": "In our tests on 74 crystals, none a known magnet or with a U, 83 quadrupole couplings lay typically 10% from the measured ones, but small ones can be far off, and in four salts with nearly degenerate d orbitals Fe's Mössbauer splittings were mostly 1.6 to 3 times too large."}, "notes": ["The gradients are for atoms at rest. Vzz is the tensor's principal value of largest size. A coupling is the size of eQVzz/h, for the isotope's tabulated quadrupole moment Q (Stone, IAEA, INDC(NDS)-0833, 2021). A site's number counts its element's sites in the structure's order.", "The gradient at Ni is less sure than the known error says. In our repeats of gradients over 0.3 × 10²¹ V/m² that passed our other checks, our DFT code's and VASP's sizes differed by over a quarter at 17 of 48 sites of Ni and 12 of 44 of Ir, against 4% of all others.", "The remaining notes are on the crystal's structure and ground state.", "r²SCAN+U can choose the wrong magnetic order, or give one to a crystal that really has none."], "caution": "Some of these results are doubtful; see the notes after them.", "values": {"sites": {"Ca": {"Vzz_1e21_V_per_m2": -2.23, "asymmetry": 0.32, "isotope": "43Ca", "quadrupole_coupling_size_MHz": 2.2, "highest_NQR_line_MHz": 0.466}, "Ni": {"Vzz_1e21_V_per_m2": -1.23, "asymmetry": 0.26, "isotope": "61Ni", "quadrupole_coupling_size_MHz": 4.8, "highest_NQR_line_MHz": 2.43}, "Rh": {"Vzz_1e21_V_per_m2": 0.99, "asymmetry": 0.86}, "O1": {"Vzz_1e21_V_per_m2": 9.68, "asymmetry": 0.23, "Vzz_axis": "towards a neighbouring Rh", "isotope": "17O", "quadrupole_coupling_size_MHz": 5.99, "highest_NQR_line_MHz": 1.78}, "O2": {"Vzz_1e21_V_per_m2": 10.5, "asymmetry": 0.05, "Vzz_axis": "towards a neighbouring Rh", "isotope": "17O", "quadrupole_coupling_size_MHz": 6.48, "highest_NQR_line_MHz": 1.94}, "O3": {"Vzz_1e21_V_per_m2": 10.2, "asymmetry": 0.07, "isotope": "17O", "quadrupole_coupling_size_MHz": 6.32, "highest_NQR_line_MHz": 1.89}}}, "structure": {"cell": {"a": 5.336, "b": 5.522, "c": 9.265, "beta": 125}, "sites": [["Ca", "4e", 0.2341, 0.0602, 0.7487], ["Ni", "2a", 0, 0, 0], ["Rh", "2d", 0.5, 0, 0.5], ["O", "4e", 0.1607, 0.1955, 0.4543], ["O", "4e", 0.2594, 0.7095, 0.4515], ["O", "4e", 0.3478, 0.0257, 0.2553]], "relaxed_in": "r²SCAN+U (U = 2.4 eV on Ni)", "starting_structure": "a calculated one from the Alexandria database"}, "ground_state": {"method": "r²SCAN+U", "program": "our DFT code", "energy_above_hull_meV_per_atom": 21, "magnetic_order": "antiferromagnetic"}, "notes_on_the_results": {"notes": ["By Löwdin's projections, O1's p orbital along the axis of Vzz holds 1.51 electrons, and the two across it 1.72 each on average; O2's p orbital along the axis of Vzz holds 1.50 electrons, and the two across it 1.73 each on average; O3's p orbital along the axis of Vzz holds 1.51 electrons, and the two across it 1.73 each on average. These counts move charge from anions to cations, so they compare only between sites with like neighbours, and to about 0.03 electron. In our tests such counts followed large changes of a gradient, but not always those of about 10%.", "The gradients are those of the magnetic state, whose order, uneven filling of the orbitals or slight distortion can give a site a gradient or an asymmetry that the structure's symmetry forbids. Where it makes a site's atoms differ, the largest is given. Vzz runs from +9.5 to +10.5 at O2, from +9.3 to +10.2 at O3 and from −2.23 to −1.96 at Ca. An NQR line leaves out the hyperfine field of that order, which would split it.", "Where the asymmetry is near 1, Vzz's sign and axis say little.", "The remaining notes are on the crystal's structure and ground state.", "In its magnetic order, a distortion shifts atoms by up to 0.03 Å, which is averaged out in the structure that is given.", "The electrons with a U may settle in several states, and this is the lowest that a search found in this cell.", "The crystal has moments on Rh, which has no U, and in our tests on such compounds the gap in r²SCAN+U was typically a third of HSE06's.", "The ground state leaves out spin–orbit coupling, which is strong on Rh, and can change or remove the moments, and with them the order and any gap."]}, "run_times": {"this_property": ["Our DFT code, r²SCAN+U single point with electric field gradients (40 atoms, 96 k-points, spin-polarised): 4.7 min on 16 vCPUs (Intel Xeon).", "Our DFT code, r²SCAN+U single point (40 atoms, 96 k-points, spin-polarised): 3.8 min on 16 vCPUs (Intel Xeon).", "Together these used 2.3 vCPU-hours."]}}